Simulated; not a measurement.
{"formula": "ZrTi4In3", "space_group": "P4/mmm", "property": "Bader charges", "method": {"name": "r²SCAN, with Bader's analysis of the density", "program": "our DFT code", "known_error": "In our tests on over 100 crystals, our DFT code's and VASP's mean charges of an element differed by 0.01 e in the median, and by about 0.3 e at most, in perchlorates, where our DFT code's match a calculation with all the electrons."}, "notes": ["Sites are numbered by element in the order of the structure's list, and are given only where an element's atoms differ by 0.05 e or more.", "A Bader charge is not an oxidation state: in a salt it's usually smaller, and in an alloy it also counts how the atoms share the space.", "Our own script averages the atoms' charges, and gives any maximum of the density on a bond between two like atoms of a non-metal or metalloid to those atoms.", "Electrons between the atoms, as in an electride, count as an atom's unless the density has a maximum there.", "The remaining notes are on the crystal's structure and ground state.", "r²SCAN can give a metal moments that are too large, or that the real one lacks, and can choose the wrong order."], "values": {"mean_charges_e": {"Zr": 0.53, "Ti": 0.67, "In": -1.07}, "charges_of_unlike_sites_e": {"In1": -0.83, "In2": -1.43, "In3": -0.96}, "mean_basin_volumes_Å3": {"Zr": 19.4, "Ti": 15.2, "In": 25.6}}, "structure": {"cell": {"a": 4.2, "c": 8.906}, "sites": [["Zr", "1a", 0, 0, 0], ["Ti", "4i", 0, 0.5, 0.2523], ["In", "1b", 0, 0, 0.5], ["In", "1c", 0.5, 0.5, 0], ["In", "1d", 0.5, 0.5, 0.5]], "relaxed_in": "r²SCAN", "starting_structure": "a calculated one from the Alexandria database"}, "ground_state": {"method": "r²SCAN", "program": "our DFT code", "energy_above_hull_meV_per_atom": 58, "magnetic_order": "antiferromagnetic"}, "run_times": {"this_property": ["Our DFT code, r²SCAN single point with Bader charges (8 atoms, 576 k-points, spin-polarised): 2.2 min on 4 vCPUs (AMD EPYC)."]}}